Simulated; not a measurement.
{"series": "Core levels after adsorption of EtCOOH on Ru(0001)", "what_changes": "how the surface is ended", "about": "These values are gathered from the members' own records, and the series may have further members that aren't given here. A pair of members is compared in the methods that have both. The methods disagree on it if two put it in opposite orders, each by more than any stated margin, and it's otherwise too close to tell if one is within that margin. Signs are counted likewise. A percentage is null where the mean size is within the margin. Agreement between methods doesn't show that they're right.", "quantities": [{"quantity": "O 1s binding energy from the Fermi level, in eV", "methods_and_checks": ["Plane-wave PAW DFT in VASP 6.6.1, as the difference of total energies with and without a core hole, corrected on a surface for the hole's periodic images. Each functional takes the same structure, which r²SCAN+rVV10 in our DFT code relaxed, mostly from a learned potential's proposal. Each element's binding energies are tied to one measured line, so the functionals' agreement on their size shows little, and it's their changes between members that test them. The runs have a frozen core, and on our test molecules r²SCAN's 2p shifts of Al, Si, P and S were on average 6 to 7% larger than all-electron PySCF's, by up to 0.6 eV, and some metals' were off by as large a share or more. A small shift whose initial- and final-state parts nearly cancel can be off by a larger one. A member with unlike atoms of an element gives the sort that its note names. Unless the quantity names an element, that atom can be of another element from one member to the next, as the one that binds comes first. Outside metals each face has its own zero, its vacuum level, so a change of binding energy between faces includes that of their potentials, and spectra wouldn't show it as it stands. Members can differ in their site and coverage, and their own records have the known errors."], "members": [{"member": "bare Ru(0001)", "note": "1s of O in EtCOOH, bonded to C, and to Ru of the surface; its sort is unchecked against measurements", "r²SCAN": 532.29, "RPBE": 532.17, "PBEsol": 532.27}, {"member": "Ru(0001), with a quarter layer of O in hcp hollows (2×2)", "note": "1s of O in EtCOOH, bonded to C, and to Ru of the surface; its sort is unchecked against measurements", "r²SCAN": 532.14, "RPBE": 532.03, "PBEsol": 532.15}], "agreement": {"margin": 0.1, "all methods": {"on_each_member's_sign": {"agree": 2, "disagree": 0}, "on_each_pair's_order": {"agree": 1, "disagree": 0}}, "RPBE against r²SCAN": {"on_each_member's_sign": {"agree": 2, "disagree": 0}, "on_each_pair's_order": {"agree": 1, "disagree": 0}, "mean_difference": -0.115, "mean_absolute_difference_as_percent_of_the_mean_size": 0.0, "mean_absolute_difference_in_changes_between_members_as_percent_of_their_mean_size": 6.7}, "PBEsol against r²SCAN": {"on_each_member's_sign": {"agree": 2, "disagree": 0}, "on_each_pair's_order": {"agree": 1, "disagree": 0}, "mean_difference": -0.005, "mean_absolute_difference_as_percent_of_the_mean_size": 0.0, "mean_absolute_difference_in_changes_between_members_as_percent_of_their_mean_size": 20.0}}}, {"quantity": "shift from free EtCOOH's O bonded to C, in eV", "methods_and_checks": ["Plane-wave PAW DFT in VASP 6.6.1, as the difference of total energies with and without a core hole, corrected on a surface for the hole's periodic images. Each functional takes the same structure, which r²SCAN+rVV10 in our DFT code relaxed, mostly from a learned potential's proposal. Each element's binding energies are tied to one measured line, so the functionals' agreement on their size shows little, and it's their changes between members that test them. The runs have a frozen core, and on our test molecules r²SCAN's 2p shifts of Al, Si, P and S were on average 6 to 7% larger than all-electron PySCF's, by up to 0.6 eV, and some metals' were off by as large a share or more. A small shift whose initial- and final-state parts nearly cancel can be off by a larger one. A member with unlike atoms of an element gives the sort that its note names. Unless the quantity names an element, that atom can be of another element from one member to the next, as the one that binds comes first. Outside metals each face has its own zero, its vacuum level, so a change of binding energy between faces includes that of their potentials, and spectra wouldn't show it as it stands. Members can differ in their site and coverage, and their own records have the known errors."], "members": [{"member": "bare Ru(0001)", "note": "1s of O in EtCOOH, bonded to C, and to Ru of the surface; counted from free EtCOOH's O bonded to C; its sort is unchecked against measurements", "r²SCAN": -0.72, "RPBE": -0.92, "PBEsol": -0.68}, {"member": "Ru(0001), with a quarter layer of O in hcp hollows (2×2)", "note": "1s of O in EtCOOH, bonded to C, and to Ru of the surface; counted from free EtCOOH's O bonded to C; its sort is unchecked against measurements", "r²SCAN": -0.71, "RPBE": -0.9, "PBEsol": -0.67}], "agreement": {"margin": 0.1, "all methods": {"on_each_member's_sign": {"agree": 2, "disagree": 0}, "on_each_pair's_order": {"agree": 0, "disagree": 0, "too_close_to_tell": 1}}, "RPBE against r²SCAN": {"on_each_member's_sign": {"agree": 2, "disagree": 0}, "on_each_pair's_order": {"agree": 0, "disagree": 0, "too_close_to_tell": 1}, "mean_difference": -0.195, "mean_absolute_difference_as_percent_of_the_mean_size": 27.3, "mean_absolute_difference_in_changes_between_members_as_percent_of_their_mean_size": null}, "PBEsol against r²SCAN": {"on_each_member's_sign": {"agree": 2, "disagree": 0}, "on_each_pair's_order": {"agree": 0, "disagree": 0, "too_close_to_tell": 1}, "mean_difference": 0.04, "mean_absolute_difference_as_percent_of_the_mean_size": 5.6, "mean_absolute_difference_in_changes_between_members_as_percent_of_their_mean_size": null}}}, {"quantity": "C 1s binding energy from the Fermi level, in eV", "methods_and_checks": ["Plane-wave PAW DFT in VASP 6.6.1, as the difference of total energies with and without a core hole, corrected on a surface for the hole's periodic images. Each functional takes the same structure, which r²SCAN+rVV10 in our DFT code relaxed, mostly from a learned potential's proposal. Each element's binding energies are tied to one measured line, so the functionals' agreement on their size shows little, and it's their changes between members that test them. The runs have a frozen core, and on our test molecules r²SCAN's 2p shifts of Al, Si, P and S were on average 6 to 7% larger than all-electron PySCF's, by up to 0.6 eV, and some metals' were off by as large a share or more. A small shift whose initial- and final-state parts nearly cancel can be off by a larger one. A member with unlike atoms of an element gives the sort that its note names. Unless the quantity names an element, that atom can be of another element from one member to the next, as the one that binds comes first. Outside metals each face has its own zero, its vacuum level, so a change of binding energy between faces includes that of their potentials, and spectra wouldn't show it as it stands. Members can differ in their site and coverage, and their own records have the known errors."], "members": [{"member": "bare Ru(0001)", "note": "1s of C in EtCOOH, bonded to 2 O and C; its sort is unchecked against measurements", "r²SCAN": 287.54, "RPBE": 287.31, "PBEsol": 287.43}, {"member": "Ru(0001), with a quarter layer of O in hcp hollows (2×2)", "note": "1s of C in EtCOOH, bonded to 2 O and C; its sort is unchecked against measurements", "r²SCAN": 287.59, "RPBE": 287.36, "PBEsol": 287.48}], "agreement": {"margin": 0.1, "all methods": {"on_each_member's_sign": {"agree": 2, "disagree": 0}, "on_each_pair's_order": {"agree": 0, "disagree": 0, "too_close_to_tell": 1}}, "RPBE against r²SCAN": {"on_each_member's_sign": {"agree": 2, "disagree": 0}, "on_each_pair's_order": {"agree": 0, "disagree": 0, "too_close_to_tell": 1}, "mean_difference": -0.23, "mean_absolute_difference_as_percent_of_the_mean_size": 0.1, "mean_absolute_difference_in_changes_between_members_as_percent_of_their_mean_size": null}, "PBEsol against r²SCAN": {"on_each_member's_sign": {"agree": 2, "disagree": 0}, "on_each_pair's_order": {"agree": 0, "disagree": 0, "too_close_to_tell": 1}, "mean_difference": -0.11, "mean_absolute_difference_as_percent_of_the_mean_size": 0.0, "mean_absolute_difference_in_changes_between_members_as_percent_of_their_mean_size": null}}}, {"quantity": "shift from free EtCOOH's C bonded to 2 O and C, in eV", "methods_and_checks": ["Plane-wave PAW DFT in VASP 6.6.1, as the difference of total energies with and without a core hole, corrected on a surface for the hole's periodic images. Each functional takes the same structure, which r²SCAN+rVV10 in our DFT code relaxed, mostly from a learned potential's proposal. Each element's binding energies are tied to one measured line, so the functionals' agreement on their size shows little, and it's their changes between members that test them. The runs have a frozen core, and on our test molecules r²SCAN's 2p shifts of Al, Si, P and S were on average 6 to 7% larger than all-electron PySCF's, by up to 0.6 eV, and some metals' were off by as large a share or more. A small shift whose initial- and final-state parts nearly cancel can be off by a larger one. A member with unlike atoms of an element gives the sort that its note names. Unless the quantity names an element, that atom can be of another element from one member to the next, as the one that binds comes first. Outside metals each face has its own zero, its vacuum level, so a change of binding energy between faces includes that of their potentials, and spectra wouldn't show it as it stands. Members can differ in their site and coverage, and their own records have the known errors."], "members": [{"member": "bare Ru(0001)", "note": "1s of C in EtCOOH, bonded to 2 O and C; counted from free EtCOOH's C bonded to 2 O and C; its sort is unchecked against measurements", "r²SCAN": -2.38, "RPBE": -2.5, "PBEsol": -2.26}, {"member": "Ru(0001), with a quarter layer of O in hcp hollows (2×2)", "note": "1s of C in EtCOOH, bonded to 2 O and C; counted from free EtCOOH's C bonded to 2 O and C; its sort is unchecked against measurements", "r²SCAN": -2.16, "RPBE": -2.29, "PBEsol": -2.08}], "agreement": {"margin": 0.1, "all methods": {"on_each_member's_sign": {"agree": 2, "disagree": 0}, "on_each_pair's_order": {"agree": 1, "disagree": 0}}, "RPBE against r²SCAN": {"on_each_member's_sign": {"agree": 2, "disagree": 0}, "on_each_pair's_order": {"agree": 1, "disagree": 0}, "mean_difference": -0.125, "mean_absolute_difference_as_percent_of_the_mean_size": 5.5, "mean_absolute_difference_in_changes_between_members_as_percent_of_their_mean_size": 4.5}, "PBEsol against r²SCAN": {"on_each_member's_sign": {"agree": 2, "disagree": 0}, "on_each_pair's_order": {"agree": 1, "disagree": 0}, "mean_difference": 0.1, "mean_absolute_difference_as_percent_of_the_mean_size": 4.4, "mean_absolute_difference_in_changes_between_members_as_percent_of_their_mean_size": 18.2}}}, {"quantity": "shift from free EtCOOH's O bonded to H and C, in eV", "methods_and_checks": ["Plane-wave PAW DFT in VASP 6.6.1, as the difference of total energies with and without a core hole, corrected on a surface for the hole's periodic images. Each functional takes the same structure, which r²SCAN+rVV10 in our DFT code relaxed, mostly from a learned potential's proposal. Each element's binding energies are tied to one measured line, so the functionals' agreement on their size shows little, and it's their changes between members that test them. The runs have a frozen core, and on our test molecules r²SCAN's 2p shifts of Al, Si, P and S were on average 6 to 7% larger than all-electron PySCF's, by up to 0.6 eV, and some metals' were off by as large a share or more. A small shift whose initial- and final-state parts nearly cancel can be off by a larger one. A member with unlike atoms of an element gives the sort that its note names. Unless the quantity names an element, that atom can be of another element from one member to the next, as the one that binds comes first. Outside metals each face has its own zero, its vacuum level, so a change of binding energy between faces includes that of their potentials, and spectra wouldn't show it as it stands. Members can differ in their site and coverage, and their own records have the known errors."], "members": [{"member": "bare Ru(0001)", "note": "1s of O in EtCOOH, bonded to H and C; counted from free EtCOOH's O bonded to H and C; its sort is unchecked against measurements", "r²SCAN": -1.75, "RPBE": -1.9, "PBEsol": -1.73}, {"member": "Ru(0001), with a quarter layer of O in hcp hollows (2×2)", "note": "1s of O in EtCOOH, bonded to H and C; counted from free EtCOOH's O bonded to H and C; its sort is unchecked against measurements", "r²SCAN": -1.51, "RPBE": -1.64, "PBEsol": -1.5}], "agreement": {"margin": 0.1, "all methods": {"on_each_member's_sign": {"agree": 2, "disagree": 0}, "on_each_pair's_order": {"agree": 1, "disagree": 0}}, "RPBE against r²SCAN": {"on_each_member's_sign": {"agree": 2, "disagree": 0}, "on_each_pair's_order": {"agree": 1, "disagree": 0}, "mean_difference": -0.14, "mean_absolute_difference_as_percent_of_the_mean_size": 8.6, "mean_absolute_difference_in_changes_between_members_as_percent_of_their_mean_size": 8.3}, "PBEsol against r²SCAN": {"on_each_member's_sign": {"agree": 2, "disagree": 0}, "on_each_pair's_order": {"agree": 1, "disagree": 0}, "mean_difference": 0.015, "mean_absolute_difference_as_percent_of_the_mean_size": 0.9, "mean_absolute_difference_in_changes_between_members_as_percent_of_their_mean_size": 4.2}}}, {"quantity": "shift from free EtCOOH's C bonded to 2 H and 2 C, in eV", "methods_and_checks": ["Plane-wave PAW DFT in VASP 6.6.1, as the difference of total energies with and without a core hole, corrected on a surface for the hole's periodic images. Each functional takes the same structure, which r²SCAN+rVV10 in our DFT code relaxed, mostly from a learned potential's proposal. Each element's binding energies are tied to one measured line, so the functionals' agreement on their size shows little, and it's their changes between members that test them. The runs have a frozen core, and on our test molecules r²SCAN's 2p shifts of Al, Si, P and S were on average 6 to 7% larger than all-electron PySCF's, by up to 0.6 eV, and some metals' were off by as large a share or more. A small shift whose initial- and final-state parts nearly cancel can be off by a larger one. A member with unlike atoms of an element gives the sort that its note names. Unless the quantity names an element, that atom can be of another element from one member to the next, as the one that binds comes first. Outside metals each face has its own zero, its vacuum level, so a change of binding energy between faces includes that of their potentials, and spectra wouldn't show it as it stands. Members can differ in their site and coverage, and their own records have the known errors."], "members": [{"member": "bare Ru(0001)", "note": "1s of C in EtCOOH, bonded to 2 H and 2 C; counted from free EtCOOH's C bonded to 2 H and 2 C; its own record has a doubt; its sort is unchecked against measurements. With a hole in every cell the work function is under 2 eV, so the species probably draws too many electrons.", "r²SCAN": -0.49, "RPBE": -0.59, "PBEsol": -0.51}, {"member": "Ru(0001), with a quarter layer of O in hcp hollows (2×2)", "note": "1s of C in EtCOOH, bonded to 2 H and 2 C; counted from free EtCOOH's C bonded to 2 H and 2 C; its own record has a doubt; its sort is unchecked against measurements. With a hole in every cell the work function is under 2 eV, so the species probably draws too many electrons.", "r²SCAN": -0.6, "RPBE": -0.64, "PBEsol": -0.59}], "agreement": {"margin": 0.1, "all methods": {"on_each_member's_sign": {"agree": 2, "disagree": 0}, "on_each_pair's_order": {"agree": 0, "disagree": 0, "too_close_to_tell": 1}}, "RPBE against r²SCAN": {"on_each_member's_sign": {"agree": 2, "disagree": 0}, "on_each_pair's_order": {"agree": 0, "disagree": 0, "too_close_to_tell": 1}, "mean_difference": -0.07, "mean_absolute_difference_as_percent_of_the_mean_size": 12.8, "mean_absolute_difference_in_changes_between_members_as_percent_of_their_mean_size": 54.5}, "PBEsol against r²SCAN": {"on_each_member's_sign": {"agree": 2, "disagree": 0}, "on_each_pair's_order": {"agree": 0, "disagree": 0, "too_close_to_tell": 1}, "mean_difference": -0.005, "mean_absolute_difference_as_percent_of_the_mean_size": 2.8, "mean_absolute_difference_in_changes_between_members_as_percent_of_their_mean_size": 27.3}}}, {"quantity": "shift from free EtCOOH's C bonded to 3 H and C, in eV", "methods_and_checks": ["Plane-wave PAW DFT in VASP 6.6.1, as the difference of total energies with and without a core hole, corrected on a surface for the hole's periodic images. Each functional takes the same structure, which r²SCAN+rVV10 in our DFT code relaxed, mostly from a learned potential's proposal. Each element's binding energies are tied to one measured line, so the functionals' agreement on their size shows little, and it's their changes between members that test them. The runs have a frozen core, and on our test molecules r²SCAN's 2p shifts of Al, Si, P and S were on average 6 to 7% larger than all-electron PySCF's, by up to 0.6 eV, and some metals' were off by as large a share or more. A small shift whose initial- and final-state parts nearly cancel can be off by a larger one. A member with unlike atoms of an element gives the sort that its note names. Unless the quantity names an element, that atom can be of another element from one member to the next, as the one that binds comes first. Outside metals each face has its own zero, its vacuum level, so a change of binding energy between faces includes that of their potentials, and spectra wouldn't show it as it stands. Members can differ in their site and coverage, and their own records have the known errors."], "members": [{"member": "bare Ru(0001)", "note": "1s of C in EtCOOH, bonded to 3 H and C; counted from free EtCOOH's C bonded to 3 H and C; its own record has a doubt; its sort is unchecked against measurements. With a hole in every cell the work function is under 2 eV, so the species probably draws too many electrons.", "r²SCAN": -0.4, "RPBE": -0.48, "PBEsol": -0.42}, {"member": "Ru(0001), with a quarter layer of O in hcp hollows (2×2)", "note": "1s of C in EtCOOH, bonded to 3 H and C; counted from free EtCOOH's C bonded to 3 H and C; its own record has a doubt; its sort is unchecked against measurements. With a hole in every cell the work function is under 2 eV, so the species probably draws too many electrons.", "r²SCAN": -0.67, "RPBE": -0.66, "PBEsol": -0.65}], "agreement": {"margin": 0.1, "all methods": {"on_each_member's_sign": {"agree": 2, "disagree": 0}, "on_each_pair's_order": {"agree": 1, "disagree": 0}}, "RPBE against r²SCAN": {"on_each_member's_sign": {"agree": 2, "disagree": 0}, "on_each_pair's_order": {"agree": 1, "disagree": 0}, "mean_difference": -0.035, "mean_absolute_difference_as_percent_of_the_mean_size": 8.4, "mean_absolute_difference_in_changes_between_members_as_percent_of_their_mean_size": 33.3}, "PBEsol against r²SCAN": {"on_each_member's_sign": {"agree": 2, "disagree": 0}, "on_each_pair's_order": {"agree": 1, "disagree": 0}, "mean_difference": 0.0, "mean_absolute_difference_as_percent_of_the_mean_size": 3.7, "mean_absolute_difference_in_changes_between_members_as_percent_of_their_mean_size": 14.8}}}, {"quantity": "shift from the substrate's own line, of a surface atom that the species has changed, in eV", "methods_and_checks": ["Plane-wave PAW DFT in VASP 6.6.1, as the difference of total energies with and without a core hole, corrected on a surface for the hole's periodic images. Each functional takes the same structure, which r²SCAN+rVV10 in our DFT code relaxed, mostly from a learned potential's proposal. Each element's binding energies are tied to one measured line, so the functionals' agreement on their size shows little, and it's their changes between members that test them. The runs have a frozen core, and on our test molecules r²SCAN's 2p shifts of Al, Si, P and S were on average 6 to 7% larger than all-electron PySCF's, by up to 0.6 eV, and some metals' were off by as large a share or more. A small shift whose initial- and final-state parts nearly cancel can be off by a larger one. A member with unlike atoms of an element gives the sort that its note names. Unless the quantity names an element, that atom can be of another element from one member to the next, as the one that binds comes first. Outside metals each face has its own zero, its vacuum level, so a change of binding energy between faces includes that of their potentials, and spectra wouldn't show it as it stands. Members can differ in their site and coverage, and their own records have the known errors."], "members": [{"member": "bare Ru(0001)", "note": "3d5/2 of surface Ru bonded to 9 Ru, and to O of the species; its sort is unchecked against measurements", "r²SCAN": -0.13, "RPBE": -0.13, "PBEsol": -0.09}, {"member": "Ru(0001), with a quarter layer of O in hcp hollows (2×2)", "note": "3d5/2 of surface Ru bonded to 9 Ru, and to O of the species; its sort is unchecked against measurements", "r²SCAN": -0.24, "RPBE": -0.22, "PBEsol": -0.19}], "agreement": {"margin": 0.1, "all methods": {"on_each_member's_sign": {"agree": 1, "disagree": 0, "too_close_to_tell": 1}, "on_each_pair's_order": {"agree": 0, "disagree": 0, "too_close_to_tell": 1}}, "RPBE against r²SCAN": {"on_each_member's_sign": {"agree": 2, "disagree": 0}, "on_each_pair's_order": {"agree": 0, "disagree": 0, "too_close_to_tell": 1}, "mean_difference": 0.01, "mean_absolute_difference_as_percent_of_the_mean_size": 5.4, "mean_absolute_difference_in_changes_between_members_as_percent_of_their_mean_size": 18.2}, "PBEsol against r²SCAN": {"on_each_member's_sign": {"agree": 1, "disagree": 0, "too_close_to_tell": 1}, "on_each_pair's_order": {"agree": 0, "disagree": 0, "too_close_to_tell": 1}, "mean_difference": 0.045, "mean_absolute_difference_as_percent_of_the_mean_size": 24.3, "mean_absolute_difference_in_changes_between_members_as_percent_of_their_mean_size": 9.1}}}]}